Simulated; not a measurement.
{"formula": "Cu4TiSe4", "space_group": "I-42m", "property": "Pockels effect", "method": {"name": "r²SCAN perturbation theory for χ⁽²⁾, the Raman tensors, the Born charges and the vibrations at Γ, in a clamped cell at 0 K and at low optical frequency", "program": "The DFT code, with our own scripts for combining those by Veithen, Gonze and Ghosez's formula", "known_error": "In our tests on three crystals whose gaps in r²SCAN are under 1.5 eV, CdSe's r was 0.9 times the measured one, GaAs's 1.4 times, and CuCl's had the wrong sign."}, "notes": ["r is in Voigt's notation, with x, y and z along a, b and c. Symmetry gives the entries that aren't listed, and all change sign in the inverted crystal.", "Each largest value is over all polarisations of the light and directions of the field. The field's sense, which isn't given, is the one that makes r positive, and its parts' signs follow that.", "A field E changes the refractive index n by −n³rE/2.", "Copper's filled 3d levels lie too high in r²SCAN, which often makes the gap far too narrow, so the electrons' response may be several times too large.", "The remaining notes are on the crystal's structure and ground state.", "r²SCAN puts Cu's and Ag's filled d levels too high, so such a compound's gap is typically 0.6 to 1.1 eV too narrow, and can close."], "structure": {"cell": {"a": 5.627, "c": 11.209}, "sites": [["Cu", "4c", 0, 0.5, 0], ["Cu", "4e", 0, 0, 0.2472], ["Ti", "2a", 0, 0, 0], ["Se", "8i", 0.2506, 0.2506, 0.375]], "relaxed_in": "r²SCAN", "starting_structure": "a calculated one, made by putting other elements into a structure from the Materials Project or the Crystallography Open Database and relaxing it with the learned potential PET-OMat"}, "values": {"largest_r_pm_per_V": 4.47, "largest_n3r_pm_per_V": 137, "largest_n3r_over_the_permittivity_along_the_field_pm_per_V": 12.7, "of_the_largest_r": {"light_polarised": "at θ = 58° from z and φ = 45° from x", "field": "at θ = 48° from z and φ = 45° from x", "electrons_part_pm_per_V": 5.5, "ions_part_pm_per_V": -1.02, "clamped_permittivity_along_the_field": 10.7, "vibrations_that_give_most": [{"frequency_cm-1": 156, "part_pm_per_V": -0.4, "kinetic_energy": "56% on Se, 22% on Cu and 22% on Ti"}, {"frequency_cm-1": 164, "part_pm_per_V": -0.23, "kinetic_energy": "57% on Se, 26% on Cu and 16% on Ti"}, {"frequency_cm-1": 96, "part_pm_per_V": -0.21, "kinetic_energy": "87% on Cu and 13% on Se"}]}, "r_pm_per_V": {"r63": 4.15, "r41": 3.71}, "electrons_parts_pm_per_V": {"r63": 4.85, "r41": 4.74}, "ions_parts_pm_per_V": {"r63": -0.7, "r41": -1.03}, "refractive_indices_for_light_polarised": {"across c": 3.116, "along c": 3.151}}, "ground_state": {"method": "r²SCAN", "program": "dft", "energy_above_hull_meV_per_atom": 0, "magnetic_order": "none"}, "notes_on_the_results": {"notes": ["The electrons' response keeps r²SCAN's own gap, which is about 1.5 eV on its k-mesh, though a mesh can miss the band edges. The cell is clamped, as above its acoustic resonances, so the part that a piezoelectric strain adds is left out.", "The product n³r is largest for about the same light and field as r.", "The ratio of n³r to the clamped permittivity along the field is largest for about the same light and field as r."]}, "run_times": {"this_property": ["r²SCAN DFPT Raman tensors and χ⁽²⁾ with their ground state (9 atoms, 4×4×4 k-mesh, 6×6×6 k-mesh for the density and further k-points of its own for the field's response): 2.0 min on 16 vCPUs (Intel Xeon).", "r²SCAN DFPT Γ-point phonons, permittivity and Born charges with their ground state (9 atoms, 75 k-points, further k-points of its own for the field's response): 25 s on 16 vCPUs (Intel Xeon).", "Together these used 39 vCPU-minutes."]}}